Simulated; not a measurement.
{"subject": "A step of wet etching: the Ge–O bond of Ge(OGeH₃)(OH)₂–OGeH₃, attacked in water by F⁻, with 3 further water molecules", "context": "The cluster is a free molecule that stands for one site of GeO₂, with no lattice to hold it. The etchant is met in ammonium fluoride and buffered HF. Clusters and etchants are crossed systematically, so this needn't be a workable etch, and one step's rate isn't a film's etch rate.", "cluster_smiles": "[OH][Ge:1]([OH])([O][GeH3])[O:2][GeH3]", "etchant_smiles": "[F-:3]", "numbered_atoms": "1 is the centre, 2 leaves it, and 3 or an atom like it attacks. Protons on N, O, S and halogens are free to move, so the names are of the starting forms.", "total_charge": -1, "method": {"search": "A learned potential (OrbMol-v2), with a correction for the solvent that we fitted to DFT, searched at random for the complexes, intermediates and saddles, with protons passing directly or by way of the other molecules. It kept only paths on which the named etchant breaks the named bond, though a water may bind the centre too, and which leave the cluster's other bonds whole. So an attack by another of the molecules, on another bond or on a capping group may be faster. Most of that search ran on a quicker network that we taught to copy the potential, which then refined the lowest. All structures are closed shells, so no path by way of radicals, or of the solid's own electrons and holes, was searched.", "structures_and_vibrations": "B3LYP-D4 in PySCF, in a C-PCM continuum of water with SMD's radii (but at least 2 Å for metals), then converged the lowest candidates, followed each saddle downhill to both its ends by relaxations in short steps, and gave the vibrations, by differences of its forces. Its basis is def2-SVP on H to F, and def2-TZVP on heavier atoms without the main groups' f functions, with diffuse functions on N, chalcogens and halogens. Every structure, vibration and energy here is from DFT or beyond. ", "energies": "Final energies are single points by PySCF, in the def2-TZVPD basis with density fitting, in SMD's continuum of water at 25 °C, with SMD18's radii for Br and I and at least 2 Å for each metal. Elements past Kr have def2's scalar-relativistic core potentials, and there is no other relativity, no spin–orbit coupling and no counterpoise correction. The second continuum is C-PCM, with 1.2 times the van der Waals radii (1.32 Å for H, and at least 2.4 Å for metals) and no surface tensions. The values in a vacuum are on the same structures. There most ions with two or more negative charges don't bind their last electrons, which only the basis holds in. CCSD(T) is a composite estimate of its basis limit in a vacuum, with ωB97M-V's solvation energy added: Hartree–Fock in quadruple zeta, MP2's correlation extrapolated from triple and quadruple zeta (both by PySCF), and Psi4's DLPNO-CCSD(T) less its local MP2 in triple zeta, with its normal cut-offs, but for a tight one on pairs and looser ones on triples. The bases are jun-cc-pV(n+d)Z for H, B to F and Al to Cl, cc-pwCVnZ for the d block, and aug-cc-pwCVnZ less its highest diffuse shell for the heavier p block, with core potentials from Cu on. The d block's outer cores and the heavier p block's d shells are correlated, and other cores are frozen. On 14 small reactions of ours, the local approximation was 0.014 eV (0.6% of their mean size) from canonical CCSD(T) on average, and at most 0.04 eV (3%), and bound every complex a little too weakly.", "charges_and_bond_orders": "Charges, Wiberg's bond orders (both in intrinsic atomic orbitals) and frontier levels are ωB97M-V's in SMD. Atoms are numbered by their lines in that point's own structure, and angles are in degrees.", "free_energies": "A free energy adds to each method's energy the zero-point and thermal terms of a rigid rotor and harmonic oscillator, with Grimme's free-rotor entropy for soft modes, at 1 mol/L. Each state is the lowest arrangement that was found for it, with no symmetry number or entropy of conformers, so values are for one bond. Changes of conformer and of hydrogen bonds, the moves of protons away from an intermediate's centre or within the reactants' and products' complexes, and a metal's uptake of water are all taken to be fast.", "barriers_and_rates": "The barrier is the largest rise in free energy along the path, from the separate reactants, their complex, or any intermediate that is reached before that rise's top. B3LYP-D4, with estimated thermal terms, judges which minima off the path are so reached. But where such a minimum seemed deep enough to raise the barrier, and its way in lay within about 30 kJ/mol of that top, ωB97M-V at 25 °C settles it for all methods. Every method's barrier is along the path that is lowest by ωB97M-V, which needn't be its own lowest. Rates are Eyring's, with no tunnelling or recrossing. The continuum is that of pure water at 25 °C at every temperature, which is a rough stand-in for a hot or concentrated bath, and its own entropy is counted in the energy. Bringing molecules together costs a gas's entropy here, so a barrier from the separate reactants probably grows too fast with temperature, by roughly 15 kJ/mol in 100 K, and these rates give no reliable activation energy."}, "known_errors": "These calculations missed their check against measurements, in every method. On 31 measured rates of molecules in water, ωB97M-V's barriers are 13 kJ/mol (17%) off on average, which is over a hundredfold in rate. It orders 49 of 53 clearly different pairs of molecules' rates rightly, but its differences are about as far off as the measured ones are large. Against 19 etch rates of Si, Ge and their compounds, each taken as one site's barrier, it's 27 kJ/mol (30%) off, and orders only 16 of 21 clear pairs rightly, so it doesn't predict selectivities. Its 22 activation energies are 30 kJ/mol (51%) too low on average. No molecule tested an oxidation, fluoride's attack on Si, or any bond of Si or Ge but Si–O, and nothing tested HfO₂, ZrO₂, a low-k film or any III–V compound but AlN. In our own tests, three new searches in place of the one, with an earlier and less thorough way of following them up, moved 102 barriers by 4 kJ/mol (6%) on average, 13 of them by over 10, and by at most 26. Converging and vibrating the structures again in a triple-zeta basis on every atom moved 21 smaller cases' barriers by 1.2 kJ/mol (1.4%) on average, and by at most 4. The forces leave out the grid's response. Adding it, on a finer grid, moved 34 structures' free energies by 0.3 kJ/mol on average (0.4% of a typical barrier), and by at most 3.", "separate_reactants": {"about": "The zero of every level is the cluster alone at 1 mol/L, and the etchant together with its waters at 1 mol/L, each in the continuum.", "cluster": {"centre": "Ge2", "centre's_charge": 1.76, "centre's_neighbours": [{"atoms": "Ge2–O6", "group": "O(Ge), which leaves", "length_ang": 1.757, "bond_order": 0.79, "charge": -0.94, "hydrogen_bonds_accepted": 0}, {"atoms": "Ge2–O1", "group": "OH", "length_ang": 1.782, "bond_order": 0.76, "charge": -0.87, "hydrogen_bonds_accepted": 0, "angle_from_the_leaving_atom": 114}, {"atoms": "Ge2–O3", "group": "OH", "length_ang": 1.782, "bond_order": 0.76, "charge": -0.87, "hydrogen_bonds_accepted": 0, "angle_from_the_leaving_atom": 103}, {"atoms": "Ge2–O4", "group": "O(Ge)", "length_ang": 1.758, "bond_order": 0.8, "charge": -0.94, "hydrogen_bonds_accepted": 0, "angle_from_the_leaving_atom": 114}], "highest_filled_eV": -10.686, "lowest_empty_eV": 0.555}, "etchant_with_its_waters": {"molecules": "F⁻ + 3 H₂O", "highest_filled_eV": -11.043, "imaginary_modes_counted_as_real_per_cm": ["44i"]}}, "mechanism": "associative: the centre takes a new group, and the bond breaks afterwards", "lowest_path_found": [{"point": "the reactants' complex", "molecules": "Ge₃H₈O₄ + F⁻ + 3 H₂O", "free_energy_at_25_C_kJ_per_mol": {"ωB97M-V": 20.8, "PBE0-D3(BJ)": 15.7, "r²SCAN-D4": 9.6, "LC-ωPBE-D3(BJ)": 25.8, "ωB97M-V in C-PCM": 14.3}, "energy_without_thermal_terms_by_ωB97M-V_kJ_per_mol": -63.9, "centre": "Ge2", "centre's_charge": 1.74, "centre's_neighbours": [{"atoms": "Ge2–O6", "group": "O(Ge), which leaves", "length_ang": 1.783, "bond_order": 0.73, "charge": -0.93, "hydrogen_bonds_accepted": 1}, {"atoms": "Ge2–O1", "group": "OH", "length_ang": 1.767, "bond_order": 0.81, "charge": -0.91, "hydrogen_bonds_accepted": 0, "angle_from_the_leaving_atom": 108}, {"atoms": "Ge2–O3", "group": "OH", "length_ang": 1.774, "bond_order": 0.78, "charge": -0.9, "hydrogen_bonds_accepted": 0, "angle_from_the_leaving_atom": 111}, {"atoms": "Ge2–O4", "group": "O(Ge)", "length_ang": 1.761, "bond_order": 0.8, "charge": -0.94, "hydrogen_bonds_accepted": 0, "angle_from_the_leaving_atom": 111}]}, {"point": "saddle 1", "what": "Between the two ends of its descents, Ge2–F8 forms.", "unstable_mode_per_cm": "80i", "that_mode_mostly_changes": ["Ge2–F8"], "free_energy_at_25_C_kJ_per_mol": {"ωB97M-V": 27.4, "PBE0-D3(BJ)": 36.3, "r²SCAN-D4": 24.1, "LC-ωPBE-D3(BJ)": 36.5, "ωB97M-V in C-PCM": 22.8}, "energy_without_thermal_terms_by_ωB97M-V_kJ_per_mol": -48.7, "centre": "Ge2", "centre's_charge": 1.73, "centre's_neighbours": [{"atoms": "Ge2–O6", "group": "O(Ge), which leaves", "length_ang": 1.764, "bond_order": 0.78, "charge": -0.94, "hydrogen_bonds_accepted": 0}, {"atoms": "Ge2–O1", "group": "OH", "length_ang": 1.781, "bond_order": 0.76, "charge": -0.88, "hydrogen_bonds_accepted": 0, "angle_from_the_leaving_atom": 117}, {"atoms": "Ge2–O3", "group": "OH", "length_ang": 1.798, "bond_order": 0.72, "charge": -0.89, "hydrogen_bonds_accepted": 0, "angle_from_the_leaving_atom": 105}, {"atoms": "Ge2–O4", "group": "O(Ge)", "length_ang": 1.774, "bond_order": 0.75, "charge": -0.92, "hydrogen_bonds_accepted": 1, "angle_from_the_leaving_atom": 113}, {"atoms": "Ge2–F8", "group": "F", "length_ang": 2.552, "bond_order": 0.11, "charge": -0.67, "hydrogen_bonds_accepted": 2, "angle_from_the_leaving_atom": 83}]}, {"point": "intermediate 1", "what": "an adduct", "molecules": "Ge₃H₈O₄F⁻ + 3 H₂O", "free_energy_at_25_C_kJ_per_mol": {"ωB97M-V": 14.1, "PBE0-D3(BJ)": 21.4, "r²SCAN-D4": 6.0, "LC-ωPBE-D3(BJ)": 25.4, "ωB97M-V in C-PCM": 1.0}, "energy_without_thermal_terms_by_ωB97M-V_kJ_per_mol": -71.5, "centre": "Ge2", "centre's_charge": 1.73, "centre's_neighbours": [{"atoms": "Ge2–O6", "group": "O(Ge), which leaves", "length_ang": 1.806, "bond_order": 0.68, "charge": -0.92, "hydrogen_bonds_accepted": 1}, {"atoms": "Ge2–O1", "group": "OH", "length_ang": 1.817, "bond_order": 0.69, "charge": -0.85, "hydrogen_bonds_accepted": 1, "angle_from_the_leaving_atom": 119}, {"atoms": "Ge2–O3", "group": "OH", "length_ang": 1.811, "bond_order": 0.72, "charge": -0.89, "hydrogen_bonds_accepted": 0, "angle_from_the_leaving_atom": 119}, {"atoms": "Ge2–O4", "group": "O(Ge)", "length_ang": 1.846, "bond_order": 0.62, "charge": -0.94, "hydrogen_bonds_accepted": 1, "angle_from_the_leaving_atom": 93}, {"atoms": "Ge2–F8", "group": "F", "length_ang": 1.919, "bond_order": 0.43, "charge": -0.66, "hydrogen_bonds_accepted": 0, "angle_from_the_leaving_atom": 89}]}, {"point": "saddle 2", "what": "Between the two ends of its descents, Ge2–O6 breaks, H12 moves from O1 to O10 and H25 moves from O10 to O6.", "unstable_mode_per_cm": "908i", "that_mode_mostly_changes": ["O10–H12", "O1–H12"], "free_energy_at_25_C_kJ_per_mol": {"ωB97M-V": 71.3, "PBE0-D3(BJ)": 69.9, "r²SCAN-D4": 51.6, "LC-ωPBE-D3(BJ)": 77.6, "ωB97M-V in C-PCM": 60.8}, "energy_without_thermal_terms_by_ωB97M-V_kJ_per_mol": 1.8, "centre": "Ge2", "centre's_charge": 1.72, "centre's_neighbours": [{"atoms": "Ge2–O6", "group": "OH(Ge), which leaves", "length_ang": 2.068, "bond_order": 0.37, "charge": -0.82, "hydrogen_bonds_accepted": 0}, {"atoms": "Ge2–O1", "group": "OH", "length_ang": 1.76, "bond_order": 0.85, "charge": -0.94, "hydrogen_bonds_accepted": 1, "angle_from_the_leaving_atom": 90}, {"atoms": "Ge2–O3", "group": "OH", "length_ang": 1.802, "bond_order": 0.73, "charge": -0.88, "hydrogen_bonds_accepted": 0, "angle_from_the_leaving_atom": 87}, {"atoms": "Ge2–O4", "group": "O(Ge)", "length_ang": 1.794, "bond_order": 0.7, "charge": -0.92, "hydrogen_bonds_accepted": 1, "angle_from_the_leaving_atom": 86}, {"atoms": "Ge2–F8", "group": "F", "length_ang": 1.852, "bond_order": 0.49, "charge": -0.64, "hydrogen_bonds_accepted": 0, "angle_from_the_leaving_atom": 176}], "other_changing_bonds": [{"atoms": "O1–H12", "length_ang": 1.183, "bond_order": 0.46}, {"atoms": "O6–H25", "length_ang": 1.047, "bond_order": 0.62}, {"atoms": "O10–H12", "length_ang": 1.248, "bond_order": 0.4}, {"atoms": "O10–H25", "length_ang": 1.486, "bond_order": 0.22}]}, {"point": "the products' complex", "molecules": "Ge₂H₆O₄F⁻ + GeH₄O + 2 H₂O", "free_energy_at_25_C_kJ_per_mol": {"ωB97M-V": 19.9, "PBE0-D3(BJ)": 25.4, "r²SCAN-D4": 11.9, "LC-ωPBE-D3(BJ)": 30.0, "ωB97M-V in C-PCM": 7.8}, "energy_without_thermal_terms_by_ωB97M-V_kJ_per_mol": -65.3, "centre": "Ge2", "centre's_charge": 1.74, "centre's_neighbours": [{"atoms": "Ge2–O6", "group": "OH(Ge), which leaves", "length_ang": 3.833, "bond_order": 0, "charge": -0.87, "hydrogen_bonds_accepted": 1}, {"atoms": "Ge2–O1", "group": "OH", "length_ang": 1.821, "bond_order": 0.67, "charge": -0.85, "hydrogen_bonds_accepted": 1}, {"atoms": "Ge2–O3", "group": "OH", "length_ang": 1.816, "bond_order": 0.69, "charge": -0.86, "hydrogen_bonds_accepted": 1}, {"atoms": "Ge2–O4", "group": "O(Ge)", "length_ang": 1.84, "bond_order": 0.62, "charge": -0.94, "hydrogen_bonds_accepted": 1}, {"atoms": "Ge2–F8", "group": "F", "length_ang": 1.915, "bond_order": 0.44, "charge": -0.67, "hydrogen_bonds_accepted": 0}, {"atoms": "Ge2–O11", "group": "OH", "length_ang": 1.81, "bond_order": 0.72, "charge": -0.89, "hydrogen_bonds_accepted": 0}]}], "barrier": {"at_25_C_kJ_per_mol": {"ωB97M-V": 71.3, "PBE0-D3(BJ)": 69.9, "r²SCAN-D4": 51.6, "LC-ωPBE-D3(BJ)": 77.6, "ωB97M-V in C-PCM": 60.8}, "range_over_the_methods_kJ_per_mol": 26.0, "that_range_as_percent_of_ωB97M-V's_barrier": 36, "by_ωB97M-V_it_runs": "from the separate reactants to saddle 2", "its_parts_by_ωB97M-V_kJ_per_mol": {"energy_in_a_vacuum": -63.4, "the_continuum": 65.1, "zero_point_energy": 2.8, "thermal_enthalpy": -7.2, "minus_T_times_entropy": 73.9}, "the_same_rise_by_the_structures'_B3LYP-D4_kJ_per_mol": 71.1}, "rates": [{"celsius": 25, "barrier_by_ωB97M-V_kJ_per_mol": 71.3, "log10_of_the_rate_per_second_with_1_mol_per_L_of_etchant": {"ωB97M-V": 0.3, "PBE0-D3(BJ)": 0.5, "r²SCAN-D4": 3.7, "LC-ωPBE-D3(BJ)": -0.8, "ωB97M-V in C-PCM": 2.1}, "log10_of_the_dilute_rate_constant_from_the_separate_reactants_by_ωB97M-V_L_per_mol_s": 0.3}, {"celsius": 80, "barrier_by_ωB97M-V_kJ_per_mol": 84.1, "log10_of_the_rate_per_second_with_1_mol_per_L_of_etchant": {"ωB97M-V": 0.4, "PBE0-D3(BJ)": 0.6, "r²SCAN-D4": 3.3, "LC-ωPBE-D3(BJ)": -0.5, "ωB97M-V in C-PCM": 2.0}}], "another_path": {"mechanism": "associative: the centre takes a new group, and the bond breaks afterwards", "points": ["the reactants' complex", "saddle 1", "intermediate 1", {"point": "saddle 3", "what": "Between the two ends of its descents, H22 moves from O10 to O11 and H25 moves from O11 to O6.", "unstable_mode_per_cm": "767i", "that_mode_mostly_changes": ["O10–H22", "O11–H22"], "free_energy_at_25_C_kJ_per_mol": {"ωB97M-V": 68.5, "PBE0-D3(BJ)": 66.7, "r²SCAN-D4": 48.0, "LC-ωPBE-D3(BJ)": 74.7, "ωB97M-V in C-PCM": 56.8}, "energy_without_thermal_terms_by_ωB97M-V_kJ_per_mol": -1.0, "note": "By ωB97M-V, with the thermal terms, it lies under a neighbouring minimum, and so is no barrier from that side.", "centre": "Ge2", "centre's_charge": 1.74, "centre's_neighbours": [{"atoms": "Ge2–O6", "group": "OH(Ge), which leaves", "length_ang": 2.007, "bond_order": 0.41, "charge": -0.81, "hydrogen_bonds_accepted": 0}, {"atoms": "Ge2–O1", "group": "OH", "length_ang": 1.775, "bond_order": 0.79, "charge": -0.91, "hydrogen_bonds_accepted": 0, "angle_from_the_leaving_atom": 93}, {"atoms": "Ge2–O3", "group": "OH", "length_ang": 1.801, "bond_order": 0.73, "charge": -0.88, "hydrogen_bonds_accepted": 0, "angle_from_the_leaving_atom": 88}, {"atoms": "Ge2–O4", "group": "O(Ge)", "length_ang": 1.792, "bond_order": 0.7, "charge": -0.92, "hydrogen_bonds_accepted": 1, "angle_from_the_leaving_atom": 86}, {"atoms": "Ge2–F8", "group": "F", "length_ang": 1.855, "bond_order": 0.48, "charge": -0.64, "hydrogen_bonds_accepted": 0, "angle_from_the_leaving_atom": 175}], "other_changing_bonds": [{"atoms": "O6–H25", "length_ang": 1.067, "bond_order": 0.58}, {"atoms": "O10–H22", "length_ang": 1.261, "bond_order": 0.39}, {"atoms": "O11–H22", "length_ang": 1.165, "bond_order": 0.47}, {"atoms": "O11–H25", "length_ang": 1.427, "bond_order": 0.26}]}, {"point": "intermediate 2", "what": "an adduct", "molecules": "Ge₃H₉O₄F + OH⁻ + 2 H₂O", "free_energy_at_25_C_kJ_per_mol": {"ωB97M-V": 74.0, "PBE0-D3(BJ)": 74.9, "r²SCAN-D4": 58.6, "LC-ωPBE-D3(BJ)": 82.3, "ωB97M-V in C-PCM": 63.4}, "energy_without_thermal_terms_by_ωB97M-V_kJ_per_mol": -4.0, "centre": "Ge2", "centre's_charge": 1.74, "centre's_neighbours": [{"atoms": "Ge2–O6", "group": "OH(Ge), which leaves", "length_ang": 2.047, "bond_order": 0.37, "charge": -0.8, "hydrogen_bonds_accepted": 0}, {"atoms": "Ge2–O1", "group": "OH", "length_ang": 1.799, "bond_order": 0.73, "charge": -0.88, "hydrogen_bonds_accepted": 0, "angle_from_the_leaving_atom": 87}, {"atoms": "Ge2–O3", "group": "OH", "length_ang": 1.766, "bond_order": 0.81, "charge": -0.92, "hydrogen_bonds_accepted": 0, "angle_from_the_leaving_atom": 92}, {"atoms": "Ge2–O4", "group": "O(Ge)", "length_ang": 1.789, "bond_order": 0.71, "charge": -0.92, "hydrogen_bonds_accepted": 1, "angle_from_the_leaving_atom": 85}, {"atoms": "Ge2–F8", "group": "F", "length_ang": 1.849, "bond_order": 0.49, "charge": -0.64, "hydrogen_bonds_accepted": 0, "angle_from_the_leaving_atom": 174}]}, {"point": "saddle 4", "what": "Between the two ends of its descents, Ge2–O6 breaks and H13 moves from O3 to O10.", "unstable_mode_per_cm": "787i", "that_mode_mostly_changes": ["O10–H13", "O3–H13"], "free_energy_at_25_C_kJ_per_mol": {"ωB97M-V": 72.9, "PBE0-D3(BJ)": 72.8, "r²SCAN-D4": 55.9, "LC-ωPBE-D3(BJ)": 81.4, "ωB97M-V in C-PCM": 62.6}, "energy_without_thermal_terms_by_ωB97M-V_kJ_per_mol": 1.8, "note": "By ωB97M-V, with the thermal terms, it lies under a neighbouring minimum, and so is no barrier from that side.", "centre": "Ge2", "centre's_charge": 1.72, "centre's_neighbours": [{"atoms": "Ge2–O6", "group": "OH(Ge), which leaves", "length_ang": 2.117, "bond_order": 0.32, "charge": -0.8, "hydrogen_bonds_accepted": 0}, {"atoms": "Ge2–O1", "group": "OH", "length_ang": 1.803, "bond_order": 0.72, "charge": -0.89, "hydrogen_bonds_accepted": 0, "angle_from_the_leaving_atom": 85}, {"atoms": "Ge2–O3", "group": "OH", "length_ang": 1.74, "bond_order": 0.91, "charge": -0.99, "hydrogen_bonds_accepted": 0, "angle_from_the_leaving_atom": 92}, {"atoms": "Ge2–O4", "group": "O(Ge)", "length_ang": 1.794, "bond_order": 0.69, "charge": -0.92, "hydrogen_bonds_accepted": 1, "angle_from_the_leaving_atom": 84}, {"atoms": "Ge2–F8", "group": "F", "length_ang": 1.854, "bond_order": 0.48, "charge": -0.64, "hydrogen_bonds_accepted": 0, "angle_from_the_leaving_atom": 171}], "other_changing_bonds": [{"atoms": "O3–H13", "length_ang": 1.179, "bond_order": 0.46}, {"atoms": "O10–H13", "length_ang": 1.247, "bond_order": 0.4}]}, "the products' complex"], "barrier_at_25_C_kJ_per_mol": {"ωB97M-V": 74.0, "PBE0-D3(BJ)": 74.9, "r²SCAN-D4": 58.6, "LC-ωPBE-D3(BJ)": 82.3, "ωB97M-V in C-PCM": 63.4}}, "net_reaction": {"about": "That bond's reaction with the neutral reagent, between separate molecules in the continuum with no explicit water, each at 1 mol/L but for water, which is pure. Against eight measured equilibria, ωB97M-V's net reactions are 28 kJ/mol (109%) too favourable for the four in which HF replaces a borate's OH, and 6 (47%) off on average for the rest. Against the NBS tables (Wagman et al., J. Phys. Chem. Ref. Data 11, Suppl. 2, 1982), ωB97M-V in SMD hydrates a lone HF 14 kJ/mol (43%) too weakly, and a water 4 kJ/mol (16%) too strongly, which by itself makes the side with HF too high.", "smiles": "F + [OH][Ge]([OH])([O][GeH3])[O][GeH3] >> [OH][GeH3] + [OH][Ge]([OH])([F])[O][GeH3]", "free_energy_at_25_C_kJ_per_mol": {"ωB97M-V": -23.9, "PBE0-D3(BJ)": -23.2, "r²SCAN-D4": -27.5, "LC-ωPBE-D3(BJ)": -21.8, "CCSD(T)": -19.5, "ωB97M-V in C-PCM": -19.9}, "energy_without_thermal_terms_by_ωB97M-V_kJ_per_mol": -15.8}, "other_saddles_or_held_points": {"about": "These are the structures' own B3LYP-D4 energies, with no thermal terms, above the reactants' complex. None is on the paths above.", "list": [{"between": ["the products' complex", "an adduct"], "is_a_saddle": true, "energy_kJ_per_mol": 64.8, "changing_bonds_ang": ["Ge–O 2.44"]}, {"between": ["intermediate 1", "an adduct"], "is_a_saddle": true, "energy_kJ_per_mol": 72.7, "changing_bonds_ang": ["O–H 1.20", "O–H 1.05", "O–H 1.23", "O–H 1.48"]}]}, "starts_in_the_search": 8865, "series": ["Ge(OH)–OGeH₃, with OH or OGeH₃ on the centre, in which what changes is the number of OGeH₃ groups on the centre", "Ge(OGeH₃)(OH)₂–OGeH₃ with each etchant"], "structures_ang": {"the separate cluster": ["O -1.786 -1.511 1.162", "Ge -1.208 -0.188 0.117", "O -2.558 0.768 -0.544", "O -0.301 -1.041 -1.124", "Ge 1.072 -0.433 -2.169", "O -0.264 1.023 0.970", "Ge 1.328 0.839 1.852", "H -2.371 -1.189 1.867", "H -3.174 0.222 -1.059", "H 2.265 -0.164 -1.240", "H 1.317 -1.597 -3.135", "H 0.587 0.843 -2.875", "H 1.743 -0.637 1.767", "H 1.042 1.293 3.290", "H 2.304 1.771 1.123"], "the reactants' complex": ["O 0.693 -0.731 -2.208", "Ge 0.894 0.444 -0.904", "O -0.181 1.847 -1.062", "O 2.530 1.090 -0.974", "Ge 4.012 0.540 -0.059", "O 0.618 -0.406 0.639", "Ge 0.598 0.304 2.325", "F -1.752 -1.450 -2.333", "O -1.590 -2.097 0.214", "O -3.311 -0.128 1.046", "O -2.658 0.870 -1.511", "H -0.268 -1.034 -2.292", "H -1.121 1.548 -1.228", "H 5.142 1.360 -0.692", "H 3.792 0.876 1.424", "H 4.170 -0.971 -0.290", "H 1.632 -0.508 3.117", "H 0.972 1.788 2.211", "H -0.831 0.095 2.846", "H -1.690 -1.934 -0.762", "H -0.766 -1.612 0.436", "H -2.713 -0.887 0.821", "H -2.832 0.362 1.732", "H -2.974 0.640 -0.609", "H -2.368 -0.007 -1.886"], "saddle 1": ["O 2.000 -0.913 -1.166", "Ge 1.786 0.089 0.290", "O 3.492 0.637 0.432", "O 0.880 1.606 0.135", "Ge -0.811 1.947 0.747", "O 1.449 -0.766 1.796", "Ge 0.351 -2.174 2.152", "F -0.497 -0.826 -0.393", "O -1.025 0.035 -2.805", "O 0.742 2.211 -2.636", "O -2.979 -1.388 0.171", "H 1.117 -1.284 -1.350", "H 3.604 1.299 1.131", "H -1.778 1.823 -0.434", "H -0.702 3.405 1.229", "H -1.128 0.991 1.901", "H 0.424 -3.186 1.001", "H -1.064 -1.641 2.410", "H 0.971 -2.744 3.441", "H -1.945 0.335 -2.810", "H -0.865 -0.291 -1.877", "H 0.902 2.129 -1.673", "H 0.104 1.480 -2.804", "H -2.022 -1.178 -0.006", "H -3.006 -1.596 1.116"], "intermediate 1": ["O 0.035 -1.526 1.658", "Ge 0.259 0.244 1.313", "O -0.119 1.496 2.565", "O -1.434 0.345 0.583", "Ge -1.978 1.698 -0.485", "O 1.066 0.748 -0.223", "Ge 2.778 1.349 -0.377", "F 1.989 0.079 2.127", "O 0.385 -0.844 -2.325", "O -0.269 -3.016 -0.683", "O -2.857 -1.884 -0.116", "H 0.816 -1.844 2.138", "H 0.658 1.621 3.132", "H -1.247 2.990 -0.081", "H -3.495 1.811 -0.244", "H -1.685 1.326 -1.950", "H 3.020 2.437 0.680", "H 3.747 0.165 -0.240", "H 2.804 1.929 -1.802", "H 0.606 -0.229 -1.580", "H -0.432 -0.483 -2.701", "H -0.111 -2.564 0.176", "H -0.038 -2.322 -1.343", "H -2.381 -1.072 0.188", "H -2.118 -2.454 -0.412"], "saddle 2": ["O -1.899 0.139 -0.779", "Ge -0.825 1.019 0.303", "O -0.828 2.819 0.402", "O 0.470 0.151 1.192", "Ge 0.569 -0.038 3.000", "O 0.547 1.201 -1.233", "Ge 2.374 1.141 -1.016", "F -1.988 0.959 1.743", "O 0.635 -2.400 0.018", "O -0.767 -0.110 -2.909", "O -2.192 -2.432 -0.086", "H -1.413 -0.037 -1.843", "H -0.258 3.176 -0.297", "H 1.995 -0.572 3.210", "H 0.371 1.341 3.647", "H -0.490 -1.056 3.452", "H 2.928 1.669 -2.349", "H 2.789 -0.310 -0.753", "H 2.656 2.084 0.155", "H -0.333 -2.545 -0.052", "H 0.692 -1.498 0.402", "H -2.149 -1.467 -0.342", "H -0.444 -1.020 -2.978", "H -2.602 -2.875 -0.843", "H 0.164 0.659 -2.043"], "the products' complex": ["O -1.416 -0.925 0.891", "Ge -1.565 0.870 0.615", "O -1.667 1.486 -1.090", "O 0.258 1.117 0.634", "Ge 1.365 0.910 2.045", "O 0.112 -2.186 -0.980", "Ge 1.814 -2.466 -0.397", "F -3.462 0.610 0.547", "O 1.671 1.559 -1.671", "O -0.272 -0.191 -2.857", "O -1.835 1.973 2.024", "H -2.303 -1.318 0.922", "H -2.600 1.499 -1.357", "H 2.778 1.052 1.457", "H 1.076 2.019 3.075", "H 1.144 -0.485 2.658", "H 2.421 -3.384 -1.467", "H 2.540 -1.114 -0.320", "H 1.741 -3.145 0.981", "H 1.171 0.968 -2.269", "H 1.178 1.451 -0.820", "H -0.829 0.401 -2.305", "H -0.096 -0.955 -2.257", "H -2.784 2.005 2.224", "H -0.440 -1.750 -0.282"], "saddle 3": ["O -2.041 -0.524 -0.735", "Ge -1.237 0.850 0.050", "O -1.433 2.506 -0.631", "O -0.175 0.564 1.464", "Ge -0.546 1.009 3.190", "O 0.422 0.656 -1.062", "Ge 2.113 1.092 -0.465", "F -2.714 1.186 1.121", "O 0.537 -2.199 1.194", "O -0.420 -2.538 -1.328", "O 0.447 -0.972 -2.948", "H -1.429 -1.291 -0.962", "H -0.736 2.662 -1.288", "H 0.798 0.767 3.897", "H -0.959 2.488 3.238", "H -1.643 0.075 3.721", "H 1.951 2.426 0.265", "H 2.925 1.217 -1.763", "H 2.621 -0.043 0.429", "H 0.193 -2.386 0.282", "H 0.342 -1.249 1.331", "H 0.062 -1.813 -2.241", "H -0.875 -3.308 -1.698", "H 1.369 -1.172 -3.164", "H 0.430 -0.005 -1.899"], "intermediate 2": ["O -1.384 2.435 -0.781", "Ge -1.219 0.807 -0.033", "O -1.901 -0.606 -0.844", "O -0.222 0.603 1.438", "Ge -0.693 1.099 3.126", "O 0.554 0.637 -1.042", "Ge 2.203 1.105 -0.346", "F -2.764 1.140 0.928", "O 0.576 -2.157 1.330", "O -0.294 -2.593 -1.161", "O 0.759 -1.130 -2.924", "H -0.643 2.579 -1.390", "H -1.255 -1.398 -0.973", "H 0.619 0.922 3.908", "H -1.151 2.564 3.097", "H -1.790 0.150 3.632", "H 1.961 2.448 0.342", "H 3.095 1.218 -1.590", "H 2.655 -0.008 0.602", "H 0.254 -2.380 0.409", "H 0.361 -1.208 1.428", "H 0.319 -1.833 -2.297", "H -0.772 -3.403 -1.388", "H 0.124 -0.982 -3.641", "H 0.608 -0.009 -1.829"], "saddle 4": ["O -1.428 2.443 -0.670", "Ge -1.288 0.759 -0.042", "O -1.901 -0.591 -0.953", "O -0.255 0.504 1.402", "Ge -0.604 1.119 3.078", "O 0.552 0.711 -1.088", "Ge 2.160 1.185 -0.314", "F -2.811 1.047 0.975", "O 0.578 -2.192 1.302", "O -0.510 -2.568 -1.161", "O 0.920 -1.227 -2.855", "H -0.695 2.612 -1.282", "H -1.234 -1.559 -1.045", "H 0.747 0.958 3.794", "H -1.031 2.592 2.979", "H -1.691 0.238 3.713", "H 1.853 2.477 0.444", "H 3.097 1.406 -1.512", "H 2.629 0.034 0.581", "H 0.191 -2.424 0.418", "H 0.345 -1.244 1.405", "H 0.369 -1.872 -2.303", "H -1.067 -3.326 -1.387", "H 0.422 -1.096 -3.675", "H 0.656 0.013 -1.804"]}, "run_times": ["search by a learned potential (OrbMol-v2) plus a model of solvation (25 atoms): 600 s on 32 vCPUs (Intel Xeon).", "convergence of saddles, with the descents to their ends, by B3LYP-D4 in C-PCM water, in PySCF, 6 runs (25 atoms): 615 to 1,132 s each on 8 vCPUs (AMD EPYC, Intel Xeon).", "relaxation of the lowest candidates by B3LYP-D4 in C-PCM water, in PySCF, 5 runs (15 to 25 atoms): 346 to 748 s each on 8 vCPUs (Intel Xeon).", "vibrations by B3LYP-D4 in C-PCM water, in PySCF, 8 runs (25 atoms): 538 to 746 s each on 32 vCPUs (AMD EPYC, Intel Xeon).", "def2-TZVPD single points in PySCF, in four functionals in SMD water, and in ωB97M-V also in C-PCM and a vacuum, 10 runs (25 atoms): 397 to 711 s each on 8 vCPUs (AMD EPYC, Intel Xeon).", "search by a learned potential (OrbMol-v2) plus a model of solvation, 3 runs (10 to 15 atoms): 97 to 171 s each on 16 vCPUs (AMD EPYC, Intel Xeon).", "vibrations by B3LYP-D4 in C-PCM water, in PySCF (15 atoms): 183 s on 16 vCPUs (AMD EPYC).", "relaxation of the lowest candidates by B3LYP-D4 in C-PCM water, in PySCF, 4 runs (2 to 11 atoms): 12 to 394 s each on 4 vCPUs (AMD EPYC, Intel Xeon).", "vibrations by B3LYP-D4 in C-PCM water, in PySCF, 4 runs (2 to 11 atoms): 7 to 235 s each on 4 vCPUs (AMD EPYC, Intel Xeon).", "search by a learned potential (OrbMol-v2) plus a model of solvation, 2 runs (2 to 6 atoms): 11 to 14 s each on 4 vCPUs (AMD EPYC).", "def2-TZVPD single points in PySCF, in four functionals in SMD water, and in ωB97M-V also in C-PCM and a vacuum, 5 runs (2 to 15 atoms): 11 to 378 s each on 4 vCPUs (AMD EPYC, Intel Xeon)."]}